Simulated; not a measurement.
{"formula": "EuS", "space_group": "Fm-3m", "property": "the optical frequencies, with the atoms that move in each", "method": {"name": "lattice dynamics at Γ, starting from the crystal as relaxed in RPBE", "program": "our DFT code", "run_in": "RPBE", "as_run": ["Our DFT code calculated the vibrations at Γ by perturbation theory in RPBE, for the relaxed crystal, in its magnetic order."], "in_general": "The harmonic frequencies at the zone centre of the primitive cell are calculated in the ground state's own method and magnetic order, for a metal or an insulator. They leave out the longitudinal shift, anharmonicity and the rest of the zone, so they can't show that a crystal is stable. Against 15 or more crystals' measurements, r²SCAN's and HSE06's highest frequency was typically 2 or 3% off, more if soft. Our DFT code gives the force constants, or VASP the forces on displaced atoms, from which our own scripts take them. The scripts impose the crystal's symmetry and the acoustic sum rule, and find the modes.", "caveats": ["The ground state's runs didn't search the filling of the open d or f shell, so a state of lower energy, perhaps with a gap, may have been missed."]}, "notes": ["Our DFT code calculated the vibrations at Γ by perturbation theory in RPBE, for the relaxed crystal, in its magnetic order."], "structure": {"cell": {"a": 5.949}, "sites": [["Eu", "4a", 0, 0, 0], ["S", "4b", 0.5, 0.5, 0.5]], "relaxed_in": "RPBE", "starting_structure": "a measured one from the Crystallography Open Database"}, "values": {"lowest_optical_vibration_at_Γ_in_cm⁻¹": 175, "highest_vibration_at_Γ_without_the_longitudinal_shift_in_cm⁻¹": 175}, "notes_on_the_results": {"notes": ["Optical vibrations at Γ in cm⁻¹: 175 (×3). Its kinetic energy is 83% S and 17% Eu.", "Each element's frequency in cm⁻¹, if one of its atoms moved in every primitive cell, all in step, with the other atoms held, as a root mean square over sites and directions: Eu 73 and S 159. The root mean square of all the frequencies at Γ, with the three acoustic ones as zero, is 124 cm⁻¹."]}, "run_times": {"this_calculation": ["Our DFT code, RPBE DFPT Γ-point phonons with their ground state (2 atoms, 16×16×16 k-mesh, spin-polarised): 1.9 min on 16 vCPUs (Intel Xeon)."]}}